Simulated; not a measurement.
{"formula": "Sr2BrCl3", "space_group": "Amm2", "property": "band gap", "method": {"name": "HSE06, without phonons or spin–orbit coupling, but for the values that name the coupling", "program": "dft"}, "values": {"band_gap_eV": 6.12, "gap_type": "direct", "valence_top_at": "Γ", "conduction_bottom_at": "Γ", "least_direct_gap_eV": 6.12, "band_gap_with_spin_orbit_eV": 6.07}, "structure": {"cell": {"a": 4.507, "b": 9.364, "c": 9.741}, "sites": [["Sr", "2a", 0, 0, 0], ["Sr", "2b", 0.5, 0, 0.4812], ["Br", "2a", 0, 0, 0.6898], ["Cl", "2a", 0, 0, 0.2958], ["Cl", "4e", 0.5, 0.1941, 0.9983]], "relaxed_in": "r²SCAN+rVV10", "starting_structure": "a calculated one from the Alexandria database"}, "ground_state": {"method": "r²SCAN+rVV10", "program": "dft", "energy_above_hull_meV_per_atom": 94, "band_gap_eV": 5.42, "magnetic_order": "none"}, "notes_on_the_results": {"notes": ["The gap with spin–orbit coupling is HSE06's, less the 0.05 eV that the coupling takes from the gap in r²SCAN on this structure."], "on_the_method": {"known_error": "In our tests on 19 halides to which it gave over 6 eV, HSE06 was 2 eV narrower than the measured gap on average."}}, "run_times": {"this_property": ["HSE06 single point with band energies (6 atoms, 36 k-points, bands at 4 k-points): 9 s on 16 vCPUs (Intel Xeon).", "r²SCAN single point, 2 runs (6 atoms): 6 s (48 k-points) and 11 s (180 k-points) on 4 vCPUs (Intel Xeon).", "r²SCAN single point with band energies, 2 runs (6 atoms, 48 k-points): 6 s (bands at 4 k-points) and 19 s (bands at 68 k-points) on 4 vCPUs (Intel Xeon).", "r²SCAN+SOC single point with band energies (6 atoms, 48 k-points, with a search for the band edges over many further k-points): 19 s on 16 vCPUs (Intel Xeon).", "Together these used 10 vCPU-minutes.", "Of these, the runs added for a study of the band edges with spin–orbit coupling (methods run: r²SCAN, r²SCAN+SOC) used 7.9 vCPU-minutes.", "A calculation may also rest on runs that weren't added for it."]}}